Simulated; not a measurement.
{"formula": "KCN4HO5", "space_group": "Cc", "property": "spin–orbit splittings at the band edges", "method": {"name": "r²SCAN with spin–orbit coupling", "program": "dft", "known_error": "In our tests on 11 semiconductors with no atom heavier than tellurium, r²SCAN's split-off energies were typically 5% under the measured ones (in Carrier and Wei, arXiv:cond-mat/0403409), while its gaps are usually too narrow, and its spin splittings have had only one test against measurement (Sakano et al., arXiv:1205.3005)."}, "notes": ["The bands, and so the gap, were made self-consistent with spin–orbit coupling, with no atom moved.", "Coordinates of k are in the reciprocal axes of the conventional cell.", "The remaining notes are on the crystal's structure and ground state.", "The gap in r²SCAN is typically 20 to 30% too narrow, by our tests."], "structure": {"cell": {"a": 13.705, "b": 6.079, "c": 9.64, "beta": 133.41}, "sites": [["K", "4a", 0, 0.0496, 0], ["C", "4a", 0.2174, 0.2149, 0.9325], ["N", "4a", 0.1828, 0.4701, 0.2699], ["N", "4a", 0.2685, 0.3968, 0.919], ["N", "4a", 0.3263, 0.1106, 0.6434], ["N", "4a", 0.3312, 0.0913, 0.0862], ["H", "4a", 0.4238, 0.124, 0.136], ["O", "4a", 0.0635, 0.4861, 0.6292], ["O", "4a", 0.1021, 0.1576, 0.843], ["O", "4a", 0.2231, 0.1712, 0.599], ["O", "4a", 0.2334, 0.2933, 0.278], ["O", "4a", 0.4315, 0.2152, 0.7423]], "relaxed_in": "r²SCAN", "starting_structure": "a calculated one from the Materials Cloud three-dimensional crystals database, as copied in the data set Massive Atomic Diversity"}, "values": {"r²SCAN_gap_without_the_coupling_eV": 3.34, "r²SCAN_gap_with_the_coupling_eV": 3.34, "valence_top_at": "zone-boundary point k = (1, 0, 0)", "conduction_bottom_at": "near k = (0, 0, 0.29)", "valence_spin_splitting_meV": 0, "valence_spin_splitting_coefficient_α_eV_Å": "under 0.05", "conduction_spin_splitting_meV": 0}, "ground_state": {"method": "r²SCAN", "program": "dft", "energy_above_hull_meV_per_atom": 408, "magnetic_order": "none"}, "notes_on_the_results": {"notes": ["Without the coupling, neither edge is a threefold level that lies clear of the other bands, so no split-off energy is given.", "Spins at the valence edge: the band's two branches lie within 1 meV of each other. Near the zone-boundary point k = (1, 0, 0) they have no splitting that is linear in k, or one with a coefficient under 0.05 eV Å. The fit gives about 0.006, which is too small to be resolved here.", "Spins at the conduction edge: the band's two branches lie within 1 meV of each other. The edge lies 0.187 Å⁻¹ from the zone-boundary point k = (0, 0, 0.5), where time reversal makes them meet, and 42 meV lower than the band there. That is more than the splitting, so the edge has been moved by something else, and no linear coefficient describes it."]}, "run_times": {"this_property": ["r²SCAN+SOC single point with band energies (24 atoms, 36 k-points, with a search for the band edges over many further k-points): 55 s on 16 vCPUs (AMD EPYC)."]}}